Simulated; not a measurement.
{"material": "amorphous Sn₇₇In₂₃ oxide", "family": "amorphous oxide semiconductors", "design": {"base": "Sn", "second": "In", "second_percent": 23, "third": null, "third_percent": 0, "fourth": null, "fourth_percent": 0}, "nominal_atomic_percent": {"In": 7.97, "O": 65.34, "Sn": 26.69}, "method": "One cell of this glass, which learned potentials quenched from the melt and DFT then relaxed. One cell's values scatter about the glass's. Springs kept the hot anions from pairing. So fast a quench leaves more disorder than a real glass has, and the composition may really crystallise or unmix. VASP then calculated the cells in r²SCAN+rVV10 at one k-point, without spin. A cell counts as relaxed if no force is over 0.15 eV/Å. A learned potential proposes how the ions follow a strain or a field, and directions in which it slides are pinned. That can leave one cell's modulus a fifth too high. The moduli are Voigt's averages, an upper bound. Neighbours are counted within 1.32 times the cation's usual distance to its three nearest anions, and their means are over the cations. The mean bond length averages each kind of bond's median. The formation energy is from the elements' crystals and molecules, whose runs had their own cutoff and k-meshes, with no correction. The electrons' responses are plain r²SCAN's. The spectrum is of independent electrons on a finer mesh, with the empty bands raised by HSE06's shift. Tauc's line is fitted where α is 30,000 to 200,000 per cm, and no gap is given where it ends well below the cells' lowest transitions. The index is at 633 nm, from ε∞ in a finite field, with that spectrum's dispersion.", "check_against_measurements": {"summary": "Against measurements on dense films and bulk glasses of oxides and oxynitrides, this method's mean error, and its root-mean-square error in a change, were: density 1% low and 5% (45 cases); Young's modulus 18% low and 21% (29 cases); index 1% high and 3% (34 cases); dielectric constant κ 3% low and 37% (76 cases); Tauc gap 13% low and 23% (31 cases, and 1 with no value). Over amorphous materials of all sorts, they were 1% high and 2% for 50 bond lengths, and 1% high and 13% for 53 coordination numbers. No formation energy or thermal conductivity was compared.", "properties": {"density": {"bar": "met", "least_change_taken_as_resolved": "12%"}, "Young's modulus": {"bar": "missed, with an error in a change of 21% (23% among films), against a bar of 11% and 64% for predicting no change", "least_change_taken_as_resolved": "26%"}, "refractive index": {"bar": "missed, with an error in a change of 4.1% among films, against a bar of 3.5% and 19% for predicting no change", "least_change_taken_as_resolved": "7%"}, "dielectric constant κ": {"bar": "missed, with an error in a change of 37% (45% among films), against a bar of 15% and 90% for predicting no change", "least_change_taken_as_resolved": "57%"}, "mean bond length": {"bar": "missed, with an error in a change of 2.7% among films, against a bar of 2% and 22% for predicting no change", "least_change_taken_as_resolved": "4%"}, "mean coordination number": {"bar": "missed, with an error in a change of 13% (15% among films), against a bar of 10% and 69% for predicting no change", "least_change_taken_as_resolved": "17%"}}}, "atoms_in_the_cell": {"In": 8, "O": 64, "Sn": 26}, "density_g_per_cm3": 6.623, "youngs_modulus_gpa": 130.637, "mean_coordination": 5.765, "mean_bond_length_angstrom": 2.089, "formation_energy_ev_per_atom": -1.759, "bulk_modulus_gpa": 138.342, "shear_modulus_gpa": 48.65, "failures": [], "structure_from_the_learned_potential": {"cubic_cell_side_angstrom": 10.818, "positions_angstrom": {"In": [[3.671, 9.207, 3.886], [6.182, 1.117, 8.655], [2.182, 5.601, 0.991], [10.476, 5.574, 9.097], [8.515, 7.978, 6.099], [0.68, 6.917, 4.042], [1.547, 10.778, 0.991], [8.916, 1.47, 6.361]], "O": [[6.894, 2.59, 10.037], [5.95, 8.73, 6.112], [5.889, 8.377, 0.752], [7.443, 6.786, 4.703], [3.413, 4.273, 10.502], [1.849, 0.631, 5.834], [7.669, 4.097, 4.138], [9.947, 5.544, 4.526], [4.944, 4.955, 4.793], [2.417, 9.426, 7.503], [2.629, 9.372, 10.509], [2.083, 1.058, 2.849], [5.263, 2.276, 5.972], [7.205, 2.783, 1.684], [4.381, 2.092, 8.465], [0.028, 9.645, 2.039], [1.609, 4.011, 2.434], [1.87, 8.704, 4.597], [8.814, 8.668, 10.735], [3.666, 4.667, 7.677], [8.062, 3.424, 6.762], [4.972, 0.018, 3.895], [4.54, 2.923, 2.847], [6.808, 5.681, 1.78], [9.477, 2.259, 0.066], [8.434, 0.458, 2.344], [2.165, 5.636, 4.775], [5.789, 0.402, 1.067], [1.837, 1.993, 8.315], [9.862, 0.618, 7.971], [5.279, 7.402, 8.601], [2.484, 6.925, 8.556], [7.908, 9.64, 4.793], [8.926, 6.137, 7.332], [7.929, 8.398, 8.074], [10.4, 0.188, 4.807], [10.331, 2.303, 2.93], [0.572, 5.631, 7.097], [3.485, 1.03, 0.342], [3.779, 7.423, 6.174], [7.261, 0.362, 7.09], [3.72, 5.663, 2.428], [10.418, 2.766, 5.564], [3.72, 6.836, 0.176], [2.542, 2.932, 5.157], [10.258, 8.419, 4.995], [0.325, 7.355, 10.085], [5.016, 10.147, 9.082], [8.521, 5.653, 9.959], [10.673, 8.885, 7.659], [9.071, 7.692, 2.629], [0.248, 10.335, 9.961], [6.048, 5.306, 9.846], [0.609, 4.702, 10.733], [7.735, 0.072, 9.74], [9.159, 4.571, 1.736], [10.199, 3.603, 8.309], [1.169, 2.041, 0.086], [6.288, 5.66, 6.866], [4.447, 10.753, 6.497], [7.532, 1.508, 4.762], [5.049, 7.725, 3.522], [0.868, 6.938, 1.988], [3.502, 9.926, 1.951]], "Sn": [[4.452, 8.955, 7.521], [7.428, 4.319, 0.261], [8.345, 2.41, 3.242], [0.962, 1.791, 4.37], [6.375, 3.878, 5.775], [10.755, 1.892, 9.218], [0.849, 9.701, 6.032], [3.395, 1.735, 6.695], [5.525, 6.856, 5.298], [4.221, 1.106, 2.309], [4.602, 9.738, 0.172], [10.257, 7.96, 0.998], [9.206, 9.688, 9.073], [7.211, 6.486, 8.566], [2.495, 5.92, 6.733], [3.301, 4.21, 3.721], [4.143, 5.805, 9.297], [8.358, 5.814, 3.204], [7.644, 1.136, 0.56], [9.364, 9.765, 3.451], [1.448, 8.69, 9.086], [0.016, 3.386, 1.288], [3.011, 2.476, 9.882], [5.151, 6.825, 1.67], [9.805, 4.526, 6.367], [6.259, 10.785, 5.409]]}}, "structure_relaxed_by_dft": {"cubic_cell_side_angstrom": 10.804, "positions_angstrom": {"In": [[3.67, 9.208, 3.899], [6.181, 1.125, 8.637], [2.172, 5.612, 0.978], [10.462, 5.571, 9.084], [8.506, 7.959, 6.084], [0.692, 6.906, 4.044], [1.545, 10.76, 0.99], [8.913, 1.462, 6.344]], "O": [[6.878, 2.604, 10.025], [5.927, 8.725, 6.092], [5.905, 8.365, 0.755], [7.428, 6.777, 4.691], [3.4, 4.277, 10.486], [1.843, 0.632, 5.832], [7.669, 4.094, 4.146], [9.936, 5.536, 4.519], [4.941, 4.944, 4.781], [2.405, 9.414, 7.496], [2.634, 9.364, 10.487], [2.084, 1.044, 2.854], [5.263, 2.275, 5.99], [7.181, 2.786, 1.694], [4.367, 2.079, 8.47], [0.013, 9.637, 2.022], [1.606, 4.003, 2.432], [1.868, 8.693, 4.603], [8.79, 8.614, 10.683], [3.668, 4.646, 7.662], [8.053, 3.411, 6.758], [4.974, 0.03, 3.889], [4.536, 2.913, 2.846], [6.797, 5.665, 1.783], [9.457, 2.255, 0.068], [8.429, 0.458, 2.334], [2.172, 5.626, 4.766], [5.789, 0.395, 1.062], [1.822, 1.998, 8.302], [9.873, 0.607, 7.948], [5.27, 7.402, 8.592], [2.476, 6.903, 8.545], [7.891, 9.622, 4.785], [8.908, 6.129, 7.322], [7.904, 8.394, 8.052], [10.377, 0.192, 4.798], [10.318, 2.309, 2.932], [0.571, 5.623, 7.08], [3.482, 1.043, 0.349], [3.77, 7.409, 6.17], [7.264, 0.354, 7.083], [3.716, 5.652, 2.412], [10.416, 2.768, 5.559], [3.721, 6.85, 0.171], [2.547, 2.932, 5.155], [10.245, 8.405, 4.986], [0.349, 7.326, 10.089], [5.023, 10.134, 9.068], [8.514, 5.647, 9.951], [10.651, 8.857, 7.646], [9.033, 7.692, 2.616], [0.239, 10.293, 9.959], [6.039, 5.301, 9.844], [0.618, 4.681, 10.706], [7.747, 0.09, 9.721], [9.154, 4.576, 1.723], [10.177, 3.599, 8.299], [1.158, 2.027, 0.092], [6.276, 5.658, 6.867], [4.437, 10.747, 6.483], [7.511, 1.505, 4.752], [5.034, 7.715, 3.515], [0.849, 6.92, 1.99], [3.505, 9.898, 1.95]], "Sn": [[4.441, 8.951, 7.51], [7.422, 4.319, 0.264], [8.334, 2.408, 3.241], [0.965, 1.795, 4.365], [6.368, 3.879, 5.777], [10.728, 1.897, 9.206], [0.841, 9.692, 6.029], [3.389, 1.74, 6.692], [5.513, 6.847, 5.288], [4.222, 1.097, 2.299], [4.605, 9.709, 0.169], [10.232, 7.951, 0.992], [9.188, 9.673, 9.047], [7.201, 6.492, 8.562], [2.495, 5.902, 6.723], [3.299, 4.207, 3.709], [4.143, 5.8, 9.285], [8.352, 5.808, 3.198], [7.63, 1.141, 0.561], [9.34, 9.751, 3.442], [1.444, 8.671, 9.079], [0.018, 3.383, 1.289], [2.998, 2.476, 9.875], [5.15, 6.819, 1.671], [9.786, 4.522, 6.353], [6.256, 10.769, 5.405]]}}, "run_times": ["melt and quench on the learned potential PET-MAD-S 1.6 (with VASP's single points, to correct its pressure), 5 runs (98 to 101 atoms): 3,111 to 5,654 s each on 16 vCPUs (AMD EPYC, Intel Xeon).", "r²SCAN+rVV10 relaxation in VASP, 6 runs (98 to 101 atoms): 486 to 1,676 s each on 16 vCPUs (AMD EPYC, Intel Xeon).", "r²SCAN response to a field in VASP, 4 runs (101 atoms): 1,845 to 3,771 s each on 16 vCPUs (AMD EPYC, Intel Xeon).", "r²SCAN+rVV10 force constants in VASP, 4 runs (101 atoms): 723 to 1,370 s each on 16 vCPUs (AMD EPYC, Intel Xeon).", "r²SCAN+rVV10 elastic constants in VASP, 6 runs (98 to 101 atoms): 1,155 to 2,287 s each on 16 vCPUs (AMD EPYC, Intel Xeon).", "HSE06 levels in VASP, 4 runs (101 atoms): 214 to 517 s each on 16 vCPUs (AMD EPYC, Intel Xeon).", "r²SCAN optical spectrum in VASP, 4 runs (101 atoms): 1,301 to 2,947 s each on 16 vCPUs (AMD EPYC, Intel Xeon).", "melt and quench on the learned potential PET-MAD-S 1.6 (101 atoms): 3,226 s on 16 vCPUs (AMD EPYC)."]}